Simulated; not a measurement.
{"formula": "In2SnBi", "space_group": "Pmmn", "property": "orbital make-up of the electronic states", "method": {"name": "r²SCAN+rVV10, with Löwdin's projections of the states", "program": "our DFT code", "known_error": "In our tests on 61 crystals, our DFT code and VASP agreed within 0.05 eV on a centre and 1 point on a share nine times in ten, but another choice of orbitals often changes a share by 10 to 60% of itself, and typically moves a centre by 0.1 eV, or by 0.3 for an early metal's d and 0.7 for a metal's p."}, "notes": ["Our DFT code projects the states on free atoms' orbitals, made orthogonal by Löwdin's method, and our own script averages over energy, so counts and shares are approximate.", "A shell's centre is the mean energy of the middle 80% of its filled states, over all its element's atoms, and its marks are the means around their 10% and 90% points. Its count includes its share of the bonds, so a formally empty shell has one too.", "Energies are from the Fermi level, and states are counted down to −17 eV. A shell may have gaps between its marks, so its centre is a mean and needn't be a level. Weight in a distant band can pull a mark far out, and the centre too.", "Densities of states are of both spins, and are converged to about 5%, except beside narrow peaks and in dips. Those at the Fermi level are averaged over about 0.1 eV, so beside a steep edge they take in its tail.", "The rest of the states lies in shells that aren't named, such as most elements' outer s, or in no orbital, as between the atoms.", "These states are calculated without spin–orbit coupling, which would split Bi 6p, In 5p and Sn 5p."], "values": {"filled_shells": {"In 5s": {"electrons_per_atom": 1.3, "centre_eV": -4.95, "lower_mark_eV": -8.6, "upper_mark_eV": -1.4}, "In 5p": {"electrons_per_atom": 1.8, "centre_eV": null, "lower_mark_eV": null, "upper_mark_eV": -0.6}, "Sn 5s": {"electrons_per_atom": 1.5, "centre_eV": -6.75, "lower_mark_eV": -8.9, "upper_mark_eV": -2.3}, "Sn 5p": {"electrons_per_atom": 2.4, "centre_eV": -2.75, "lower_mark_eV": -7.2, "upper_mark_eV": -0.5}, "Bi 6s": {"electrons_per_atom": 1.7, "centre_eV": -10.78, "lower_mark_eV": -12.0, "upper_mark_eV": -4.9}, "Bi 6p": {"electrons_per_atom": 3.1, "centre_eV": -2.82, "lower_mark_eV": -6.6, "upper_mark_eV": -0.6}}, "states_at_the_fermi_level_per_eV_per_atom": 0.41, "mean_states_per_eV_per_atom_in_ranges_from_the_fermi_level": {"−1.5 to 0 eV": 0.53, "−0.3 to 0 eV": 0.44, "0 to 0.3 eV": 0.42, "0 to 1.5 eV": 0.43}, "shares_at_the_fermi_level_percent": {"In 5p": 31, "Bi 6p": 25, "Sn 5p": 24, "In 5s": 11, "Sn 5s": 4, "Bi 6s": 2, "the rest": 2}, "states_at_the_fermi_level_per_eV_per_atom_of_its_element": {"In 5s": 0.094, "In 5p": 0.26, "Sn 5s": 0.062, "Sn 5p": 0.4, "Bi 6s": 0.04, "Bi 6p": 0.41}}, "structure": {"origin_choice": 2, "cell": {"a": 5.574, "b": 6.093, "c": 6.571}, "sites": [["In", "2a", 0.25, 0.25, 0.1351], ["In", "2b", 0.25, 0.75, 0.6201], ["Sn", "2a", 0.25, 0.25, 0.6173], ["Bi", "2b", 0.25, 0.75, 0.1149]], "relaxed_in": "r²SCAN+rVV10", "starting_structure": "a calculated one from the Alexandria database"}, "ground_state": {"method": "r²SCAN+rVV10", "program": "our DFT code", "energy_above_hull_meV_per_atom": 33, "magnetic_order": "none"}, "notes_on_the_results": {"notes": ["Part of In 5p lies far down, among the s bands, which pull its lower mark down to −10.1 eV, and can pull its centre too, which comes out at −3.70 eV, so neither is given as a value.", "Within 1.5 eV of the Fermi level the density of states, per eV and atom and averaged over about 0.1 eV, is highest (0.60) at −1.05 eV. Within 1.5 eV of the Fermi level it is lowest (0.37) at +0.70 eV.", "The remaining notes are on the crystal's structure and ground state.", "The crystal's relaxation began in space group P2_1/m with 8 atoms in the primitive cell, and ended within 0.03 Å of the higher symmetry of space group Pmmn."]}, "run_times": {"this_property": ["Our DFT code, r²SCAN+rVV10 single point with density of states (8 atoms, 252 k-points, 1,320-point k-mesh for the density of states): 34 s on 16 vCPUs (AMD EPYC)."]}}